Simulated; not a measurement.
{"formula": "UPt2Si2", "space_group": "C2/m", "property": "plasma frequency and Fermi velocity", "method": {"name": "r²SCAN", "program": "The DFT code and BoltzTraP2 26.3.1", "known_error": "In our tests on 28 metals, its plasma frequencies missed the measured ones by 13% in the median and were mostly too high, most of all in the magnets Fe and FeSn, at 1.7 and 2.6 times the measured."}, "notes": ["BoltzTraP2 interpolated the bands from 2578 irreducible k-points. The sums over the Fermi surface are at 300 K, without spin–orbit coupling, averaged over magnetic domains. The plasma frequency is Drude's, unscreened. All electrons are taken to have one mean free path λ, which isn't calculated. Correlations that make electrons heavier are left out.", "In reality an actinide's 5f bands are much changed by spin–orbit coupling and by correlation, which are left out, so these figures are only a rough guide wherever those bands reach the Fermi level.", "These are the figures of the magnetic order that is given, and can change much with that order.", "The remaining notes are on the crystal's structure and ground state.", "A partly filled 5f shell has several states in r²SCAN, and a calculation can end in one that is up to 0.1 eV per atom above the lowest, with another gap and another ranking of the magnetic orders. In our tests, r²SCAN's volumes for metals with moments on uranium ran from 4% too small to 7% too large. An order of the 5f electrons can distort a crystal far more here than it really does: in our tests it strained a cubic one by 3.5%.", "DFT can miss strong correlation in the 5f bands of uranium, so the real states at the Fermi level may be quite different.", "r²SCAN can give a metal moments that are too large, or that the real one lacks, and can choose the wrong order."], "caution": "The crystal's structure or ground state is in some doubt; see the notes after the results.", "values": {"plasma_frequency_eV": 2.57, "rms_fermi_velocity_1e5_m_per_s": 3.03, "resistivity_times_mean_free_path_1e-16_ohm_m2": 25.0, "lowest_plasma_frequency_eV": 1.96, "highest_plasma_frequency_eV": 3.16, "resistivity_times_mean_free_path_along_best_axis_1e-16_ohm_m2": 17.4, "resistivity_times_mean_free_path_along_worst_axis_1e-16_ohm_m2": 37.5}, "structure": {"cell": {"a": 6.275, "b": 5.598, "c": 5.839, "beta": 121.79}, "sites": [["U", "2a", 0, 0, 0], ["Pt", "4h", 0, 0.2501, 0.5], ["Si", "4i", 0.3802, 0, 0.7632]], "relaxed_in": "r²SCAN", "starting_structure": "a calculated one from the Materials Project"}, "ground_state": {"method": "r²SCAN", "program": "dft", "energy_above_hull_meV_per_atom": 98, "magnetic_order": "antiferromagnetic"}, "notes_on_the_results": {"notes": ["The plasma frequency is 3.16 eV at 17° from the normal to the bc plane, 2.44 at 17° from c and 1.96 along b, with a root mean square of 2.57. On their own k-mesh, these sums have 0.48 states per eV and atom at the Fermi level.", "The resistivity times λ is 17.4 × 10⁻¹⁶ Ω m² along [101], 28.0 at 6° from [10−1] and 37.5 along b, with a harmonic mean of 25.0.", "The remaining notes are on the crystal's structure and ground state.", "The crystal's structure is within 0.1 Å of space group Fmmm.", "The crystal's relaxation began in space group I4/mmm with 5 atoms in the primitive cell, and didn't keep that symmetry.", "The crystal lies 98 meV per atom above another structure of this formula, one built by analogy with a form of LaPt₂Ge₂, in space group P2_1/c.", "Another structure of this formula, a measured one (COD 1539520) in space group P4/nmm, lies 95 meV per atom below the crystal.", "The ground state's moments on uranium are the spins alone, without the orbital moments that spin–orbit coupling brings. The real moments on uranium, and their order, may be quite different, and in many such metals they vanish.", "Spin–orbit coupling takes the ground state's density of states at the Fermi level from 0.49 to 0.61 per eV per atom."]}, "run_times": {"this_property": ["r²SCAN single point with band energies, 13 runs (20 atoms, 432 k-points, spin-polarised): from 1.9 min (bands at 122 k-points) to 4.6 min (bands at 320 k-points) on 16 vCPUs (AMD EPYC), summing to 45 min.", "BoltzTraP2, band interpolation and Boltzmann transport, 4 runs (20 atoms, 20 bands): from 4 s (122 irreducible k-points) to 29 s (2,578 irreducible k-points) on 4 vCPUs (Intel Xeon), summing to 45 s.", "Together these used 12 vCPU-hours."]}}